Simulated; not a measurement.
{"formula": "CaMgNiF6", "space_group": "P-31c", "property": "relaxed structure and formation energy", "method": {"name": "r²SCAN+U (U = 2.4 eV on Ni)", "program": "dft", "known_error": "On oxides and halides with a U in our tests, it missed measured formation enthalpies by 0.03 eV per atom and volumes by 1% on average. Its competing phases and elements may have used any of our builds. Put on one zero, their energies agreed within 0.13 meV per atom in nine of ten, but about one magnetic run in fifty ended in another state."}, "notes": ["A learned potential took the relaxation's first steps, and DFT finished it. No distortion of lower symmetry was looked for, except any that an order of spins or orbitals brings, so the crystal may be unstable against one.", "The hull is built from a list of measured and predicted phases of these elements, in the same method. Most of those were relaxed by a learned potential and then loosely by DFT, which in a few left the potential's cell as it was.", "The energies of the metals with a U, and of O₂, F₂ and Cl₂, each have a shift that is fitted to measured formation enthalpies.", "In our tests on fluorides of Cr and Co, the method favoured the metal's higher valence by about 0.2 eV per metal atom, which bears on the energy above the hull.", "The formation energy is relative to fcc Ca, hcp Mg, Ni's fitted energy and F₂'s fitted energy.", "Our list of phases has no other structure of this formula, so none was compared.", "In our tests on five chlorides and bromides, the gap in r²SCAN with a U was up to 1.5 eV too narrow. We have tested no fluoride, whose gap may be several eV too narrow.", "r²SCAN+U can choose the wrong magnetic order, or give one to a crystal that really has none."], "caution": "Some of these results are doubtful; see the notes after them.", "values": {"formation_energy_eV_per_atom": -3.452, "energy_above_hull_meV_per_atom": 20, "band_gap_eV": 5.55, "gap_is_direct": true, "least_direct_gap_eV": 5.55, "density_g_per_cm3": 3.48, "volume_Å3_per_atom": 12.58, "magnetic_order": "ferromagnetic", "kind_of_order_is_decided_in_this_method": false, "net_moment_μB_per_formula_unit": 2.0, "dimensions_of_bonding": 3, "is_polar": false, "nearest_neighbours_Å": {"Mg–F": 1.98, "Ni–F": 2.01, "Ca–F": 2.28}, "neighbours": {"Ca": "6 F at 2.28 Å [CaF₆ octahedron]", "Mg": "6 F at 1.98 Å [MgF₆ octahedron, angles 84 to 93°]", "Ni": "6 F at 2.01 Å [NiF₆ octahedron, angles 82 to 94°]", "F": "1 Mg at 1.98 Å, 1 Ni at 2.01 Å and 1 Ca at 2.28 Å"}, "shortest_distances_of_other_pairs_Å": {"Mg–Ni": 2.99, "Ca–Mg": 3.86, "Ca–Ni": 3.86}, "lowest_mixture_of_other_formulas": [{"formula": "CaF2", "space_group": "Fm-3m", "share_of_atoms": 0.333, "formation_energy_eV_per_atom": -4.259, "structure_is_from": "the Materials Project"}, {"formula": "MgF2", "space_group": "P4_2/mnm", "share_of_atoms": 0.333, "formation_energy_eV_per_atom": -3.849, "structure_is_from": "the Materials Project"}, {"formula": "NiF2", "space_group": "P4_2/mnm", "share_of_atoms": 0.333, "formation_energy_eV_per_atom": -2.309, "structure_is_from": "the Materials Project"}], "energy_above_that_mixture_meV_per_atom": 20}, "structure": {"cell": {"a": 5.177, "c": 9.76}, "sites": [["Ca", "2b", 0, 0, 0], ["Mg", "2c", "1/3", "2/3", 0.25], ["Ni", "2d", "2/3", "1/3", 0.25], ["F", "12i", 0.0036, 0.3555, 0.139]], "relaxed_in": "r²SCAN+U (U = 2.4 eV on Ni)", "before_relaxation": {"source": "a calculated one from the Alexandria database", "space_group": "P-31c", "cell": {"a": 5.245, "c": 9.839}, "sites": [["Ca", "2b", 0, 0, 0], ["Mg", "2c", "1/3", "2/3", 0.25], ["Ni", "2d", "2/3", "1/3", 0.25], ["F", "12i", 0.0029, 0.3552, 0.1388]]}}, "notes_on_the_results": {"notes": ["The lowest orders that were compared lie within 1 meV per magnetic atom of each other, so in this method the crystal would order only below about 10 K, if at all, unless other pairs of spins couple more strongly.", "Through its 6 F, Ca shares corners with 6 Mg and 6 Ni. Through its 6 F, Mg shares edges with 3 Ni, and corners with 6 Ca. Through its 6 F, Ni shares edges with 3 Mg, and corners with 6 Ca.", "The magnetic order is undecided, since the lowest states are too close to rank with confidence.", "Occupations of the d shells' natural orbitals, out of 1 for each spin, with U = 2.4 eV on Ni: Ni, majority 1.00 × 5 and minority 1.00 × 3, 0.10 × 2.", "The band gap is direct, at a point near k = (0.55, −0.11, 0.23). Both edges of the gap belong to the minority spin. The valence bands are as high at a point near k = (0.5, 0, 0.33), to within 0.01 eV. The conduction bands are as low at M, to within 0.01 eV. Here k is in the reciprocal axes of the conventional cell."]}, "run_times": {"relaxation_and_ground_state": ["The learned potential PET-OMat, first guess at the structure, which DFT may not use (18 atoms): 9 s on 4 vCPUs (AMD EPYC).", "r²SCAN+U single point, 5 runs (18 atoms, spin-polarised): from 13 s (48 k-points, light settings) to 18 s (48 k-points) on 4 vCPUs (AMD EPYC), summing to 76 s.", "r²SCAN+U single point, 6 runs (spin-polarised): from 9 s (36 atoms, 50 k-points, light settings) to 18 s (36 atoms, 48 k-points, light settings) on 16 vCPUs (AMD EPYC), summing to 76 s.", "r²SCAN+U relaxation (18 atoms, 48 k-points, spin-polarised, 5 steps): 10 s on 16 vCPUs (AMD EPYC).", "r²SCAN+U single point (18 atoms, 48 k-points, light settings): 15 s on 4 vCPUs (AMD EPYC).", "r²SCAN+U single point with band energies, 2 runs (18 atoms, 196 k-points, spin-polarised): 11 s (bands at 53 k-points) and 16 s (bands at 63 k-points) on 16 vCPUs (AMD EPYC).", "Together these used 37 vCPU-minutes."]}}